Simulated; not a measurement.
{"formula": "Ca2RuRh3Si4", "space_group": "P-4m2", "property": "relaxed structure and formation energy", "method": {"name": "r²SCAN", "program": "dft", "known_error": "On alloys and other crystals with few anions or none in our tests, it missed measured formation enthalpies by 0.05 eV per atom and volumes by 1.5% on average. Its competing phases and elements may have used any of our builds. Put on one zero, their energies agreed within 0.13 meV per atom in nine of ten, but about one magnetic run in fifty ended in another state."}, "notes": ["A learned potential took the relaxation's first steps, and DFT finished it. No distortion of lower symmetry was looked for, except any that an order of spins or orbitals brings, so the crystal may be unstable against one.", "The hull is built from a list of measured and predicted phases of these elements, in the same method. Most of those were relaxed by a learned potential and then loosely by DFT, which in a few left the potential's cell as it was.", "In our tests the cohesive energies of 22 transition metals missed by 0.4 eV per atom on average, and a compound carries its elements' errors in proportion.", "The states at the Fermi level are averaged over about 0.1 eV.", "A label such as Rh1 counts that element's sites, in the structure's order.", "The formation energy is relative to fcc Ca, hcp Ru, fcc Rh and diamond Si.", "Our list of phases has no other structure of this formula, so none was compared."], "values": {"formation_energy_eV_per_atom": -0.988, "energy_above_hull_meV_per_atom": 2, "cohesive_energy_eV_per_atom": 5.53, "band_gap_eV": 0.0, "states_at_fermi_level_per_eV_per_atom": 0.33, "unenhanced_sommerfeld_coefficient_mJ_per_K2_per_mol_of_atoms": 0.78, "density_g_per_cm3": 5.99, "volume_Å3_per_atom": 16.69, "magnetic_order": "none", "dimensions_of_bonding": 3, "is_polar": false, "nearest_neighbours_Å": {"Rh–Si": 2.36, "Ru–Si": 2.36, "Ca–Si": 3.17}, "neighbours": {"Ca": "8 Si at 3.17 Å, 2 Ru at 3.20 Å and 6 Rh (2 at 3.20 and 4 at 3.24 Å) [2 more Si at 3.62 to 3.72 Å]", "Ru": "4 Si at 2.36 Å, 4 Rh at 2.90 Å and 4 Ca at 3.20 Å", "Rh1": "4 Si at 2.36 Å, 4 Ru at 2.90 Å and 4 Ca at 3.20 Å", "Rh2 and Rh3": "4 Si at 2.38 Å, 4 Rh at 2.90 Å and 4 Ca at 3.24 Å", "Si1": "4 Rh at 2.38 Å, 1 Si at 2.57 Å and 4 Ca at 3.17 Å [1 more Ca at 3.72 Å]", "Si2": "2 Ru at 2.36 Å, 2 Rh at 2.36 Å, 1 Si at 2.57 Å and 4 Ca at 3.17 Å [1 more Ca at 3.62 Å]"}, "lowest_mixture_of_other_formulas": [{"formula": "CaRh2Si2", "space_group": "I4/mmm", "share_of_atoms": 0.5, "formation_energy_eV_per_atom": -1.046, "structure_is_from": "the Materials Project"}, {"formula": "CaRuRhSi2", "space_group": "I-4m2", "share_of_atoms": 0.5, "formation_energy_eV_per_atom": -0.933, "structure_is_from": "OQMD"}], "energy_above_that_mixture_meV_per_atom": 2}, "structure": {"cell": {"a": 4.103, "c": 9.913}, "sites": [["Ca", "2g", 0, 0.5, 0.2475], ["Ru", "1a", 0, 0, 0], ["Rh", "1b", 0.5, 0.5, 0], ["Rh", "1c", 0.5, 0.5, 0.5], ["Rh", "1d", 0, 0, 0.5], ["Si", "2g", 0, 0.5, 0.6226], ["Si", "2g", 0, 0.5, 0.8823]], "relaxed_in": "r²SCAN", "before_relaxation": {"source": "a guess, made by putting other elements into another crystal's structure, and relaxing or resizing it with learned potentials", "space_group": "P-4m2", "cell": {"a": 4.107, "c": 9.886}, "sites": [["Ca", "2g", 0, 0.5, 0.246], ["Ru", "1a", 0, 0, 0], ["Rh", "1b", 0.5, 0.5, 0], ["Rh", "1c", 0.5, 0.5, 0.5], ["Rh", "1d", 0, 0, 0.5], ["Si", "2g", 0, 0.5, 0.6226], ["Si", "2g", 0, 0.5, 0.8822]]}}, "notes_on_the_results": {"notes": ["The relaxed crystal is itself among the listed phases, one built by analogy with a form of Nd₂RuRh₃Si₄.", "No lower state came from starting with parallel or opposed spins."]}, "run_times": {"relaxation_and_ground_state": ["The learned potential PET-MAD, first guess at the structure, which DFT may not use (10 atoms): 17 s on 4 vCPUs (AMD EPYC).", "r²SCAN single point, 10 runs: from 11 s (10 atoms, 196 k-points, light settings) to 40 s (20 atoms, 100 k-points, spin-polarised, light settings) on 4 vCPUs (AMD EPYC), summing to 3.4 min.", "r²SCAN single point (20 atoms, 128 k-points, spin-polarised, light settings): 26 s on 16 vCPUs (AMD EPYC).", "r²SCAN relaxation, 2 runs (10 atoms): 10 s (256 k-points, 5 steps) and 12 s (576 k-points, 3 steps) on 16 vCPUs (AMD EPYC).", "r²SCAN single point with band energies (10 atoms, 256 k-points, bands at 148 k-points): 14 s on 16 vCPUs (AMD EPYC).", "Together these used 31 vCPU-minutes."]}}